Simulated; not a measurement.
{"formula": "Cs2RbMg3H9", "space_group": "R-3m", "property": "relaxed structure and formation energy", "method": {"name": "r²SCAN", "program": "dft", "known_error": "On compounds other than oxides and halides in our tests, it missed measured formation enthalpies by 0.06 eV per atom and volumes by 1.6% on average. Its competing phases and elements may have used any of our builds. Put on one zero, their energies agreed within 0.13 meV per atom in nine of ten, but about one magnetic run in fifty ended in another state."}, "notes": ["A learned potential took the relaxation's first steps, and DFT finished it. No distortion of lower symmetry was looked for, except any that an order of spins or orbitals brings, so the crystal may be unstable against one.", "The hull is built from a list of measured and predicted phases of these elements, in the same method. Most of those were relaxed by a learned potential and then loosely by DFT, which in a few left the potential's cell as it was.", "The formation energy leaves out zero-point energy, which matters with so much hydrogen.", "A label such as Mg1 counts that element's sites, in the structure's order.", "The formation energy is relative to bcc Cs, bcc Rb, hcp Mg and H₂ molecules.", "Our list of phases has no other structure of this formula, so none was compared.", "The gap in r²SCAN is typically 20 to 30% too narrow, by our tests."], "structure": {"cell": {"a": 6.147, "c": 22.175}, "sites": [["Cs", "6c", 0, 0, 0.2134], ["Rb", "3a", 0, 0, 0], ["Mg", "3b", 0, 0, 0.5], ["Mg", "6c", 0, 0, 0.3786], ["H", "9e", 0.5, 0, 0], ["H", "18h", 0.1381, 0.8619, 0.5596]], "relaxed_in": "r²SCAN", "before_relaxation": {"source": "a calculated one, made by putting other elements into a structure from the Materials Project or the Crystallography Open Database and relaxing it with the learned potential PET-OMat", "space_group": "R-3m", "cell": {"a": 6.179, "c": 22.364}, "sites": [["Cs", "6c", 0, 0, 0.2135], ["Rb", "3a", 0, 0, 0], ["Mg", "3b", 0, 0, 0.5], ["Mg", "6c", 0, 0, 0.3789], ["H", "9e", 0.5, 0, 0], ["H", "18h", 0.1382, 0.8618, 0.5595]]}}, "values": {"formation_energy_eV_per_atom": -0.333, "energy_above_hull_meV_per_atom": 4, "cohesive_energy_eV_per_atom": 2.22, "band_gap_eV": 3.43, "gap_is_direct": false, "least_direct_gap_eV": 4.02, "density_g_per_cm3": 2.97, "volume_Å3_per_atom": 16.12, "magnetic_order": "none", "dimensions_of_bonding": 3, "is_polar": false, "nearest_neighbours_Å": {"Mg–H": 1.98, "Rb–H": 3.07, "Cs–H": 3.1}, "neighbours": {"Cs": "12 H (6 at 3.10, 3 at 3.14 and 3 at 3.20 Å) [CsH₁₂ anticuboctahedron]", "Rb": "12 H (6 at 3.07 and 6 at 3.16 Å) [RbH₁₂ cuboctahedron]", "Mg1": "6 H at 1.98 Å [MgH₆ octahedron, angles 80 to 100°]", "Mg2": "6 H (3 at 2.01 and 3 at 2.04 Å) [MgH₆ octahedron, angles 79 to 98°]", "H1": "2 Mg at 2.04 Å (180° apart), 2 Rb at 3.07 Å and 2 Cs at 3.20 Å", "H2": "2 Mg at 1.98 and 2.01 Å (85° apart), 3 Cs (2 at 3.10 and 1 at 3.14 Å) and 1 Rb at 3.16 Å"}, "shortest_distances_of_other_pairs_Å": {"Mg–Mg": 2.69, "Cs–Mg": 3.66, "Rb–Mg": 3.69}, "lowest_mixture_of_other_formulas": [{"formula": "CsMgH3", "space_group": "Pmmn", "share_of_atoms": 0.667, "formation_energy_eV_per_atom": -0.338, "structure_is_from": "the Materials Project"}, {"formula": "RbMgH3", "space_group": "P6_3/mmc", "share_of_atoms": 0.333, "formation_energy_eV_per_atom": -0.337, "structure_is_from": "the Materials Project"}], "energy_above_that_mixture_meV_per_atom": 4}, "notes_on_the_results": {"notes": ["Through its 6 H, Mg1 shares faces with 2 Mg. Through its 6 H, Mg2 shares a face with 1 Mg, and corners with 3 Mg (Mg–H–Mg 180°). That count leaves out Cs and Rb.", "No moments survive from a start with parallel spins.", "The band gap is indirect, from the zone-boundary point k = (0.5, 0, 0.5) to the zone-boundary point k = (0, 0, 1.5). The least direct gap lies at a point near k = (0.05, 0, 1.13). Here k is in the reciprocal axes of the conventional cell."]}, "run_times": {"relaxation_and_ground_state": ["The learned potential PET-MAD, first guess at the structure, which DFT may not use (15 atoms): 16 s on 4 vCPUs (AMD EPYC).", "r²SCAN single point, 2 runs (15 atoms): 10 s (49 k-points, spin-polarised) and 16 s (196 k-points) on 4 vCPUs (Intel Xeon).", "r²SCAN relaxation (15 atoms, 49 k-points, 5 steps): 13 s on 4 vCPUs (Intel Xeon).", "r²SCAN single point with band energies, 3 runs (15 atoms, 49 k-points): from 10 s (bands at 27 k-points) to 14 s (bands at 49 k-points) on 4 vCPUs (Intel Xeon), summing to 37 s.", "Together these used 6.1 vCPU-minutes."]}}